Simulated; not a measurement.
{"material": "amorphous Ge₄₆Si₁₇Se₂₇Te₁₀", "nominal_atomic_percent": {"Ge": 46.0, "Se": 27.0, "Si": 17.0, "Te": 10.0}, "how_its_cells_were_made": "A learned potential (a NEP) cooled 6 melts of about 100 atoms (starting temperature 1200 K) at 0.7 K/ps, under 0.3 GPa, and another, PET-MAD, annealed them. VASP, in r²SCAN+rVV10 without spin, then relaxed each glass's atoms and volume at 0 K. The melts were cooled under a load, which was chosen to bring six trial glasses near their measured densities. So fast a quench leaves more disorder than a real glass has, and the composition may really crystallise or unmix.", "cell": "Number 3 of 6. One cell's values scatter about the glass's.", "atoms_in_the_cell": {"Ge": 46, "Se": 27, "Si": 17, "Te": 10}, "structure": {"method": "A learned potential's quench, last relaxed in r²SCAN+rVV10 by our DFT code.", "cubic_cell_side_angstrom": 13.791, "positions_angstrom": {"Ge": [[1.05, 13.17, 5.27], [2.52, 11.14, 13.72], [1.78, 3.32, 1.23], [9.46, 0.8, 12.07], [6.28, 5.49, 2.41], [2.6, 13.28, 10.41], [2.27, 9.73, 7.48], [3.81, 11.61, 11.74], [13.3, 3.89, 11.95], [12.04, 0.35, 12.64], [11.66, 2.77, 1.76], [10.76, 5.69, 7.65], [6.39, 1.04, 0.9], [10.51, 6.53, 9.95], [2.14, 1.74, 4.81], [2.74, 12.03, 6.62], [12.46, 0.43, 1.26], [4.13, 5.5, 3.71], [11.1, 4.29, 10.93], [4.11, 9.64, 1.08], [4.09, 9.42, 10.72], [0.31, 10.13, 13.23], [3.34, 7.87, 4.15], [12.49, 9.88, 1.34], [2.11, 8.57, 9.68], [7.88, 5.09, 4.45], [0.35, 8.39, 11.35], [2.09, 6.51, 6.44], [0.73, 6.12, 12.2], [1.08, 9.16, 4.04], [12.68, 11.77, 12.0], [10.22, 8.84, 6.77], [6.11, 8.87, 13.72], [2.36, 12.69, 1.79], [3.12, 6.26, 13.02], [9.45, 2.19, 7.61], [4.79, 9.73, 3.48], [5.07, 7.56, 11.97], [10.36, 9.28, 0.3], [10.93, 9.88, 11.77], [9.79, 1.77, 5.09], [9.28, 3.38, 0.99], [5.67, 2.28, 5.88], [0.85, 11.65, 3.4], [2.23, 1.13, 12.23], [12.41, 12.03, 2.53]], "Se": [[6.14, 12.43, 1.85], [6.69, 6.37, 10.58], [4.27, 1.58, 3.5], [12.88, 1.09, 9.32], [5.56, 9.94, 8.91], [9.6, 10.53, 5.23], [1.06, 0.97, 1.88], [6.17, 0.75, 12.18], [12.54, 4.12, 7.59], [8.09, 8.07, 7.58], [9.34, 13.5, 3.96], [0.44, 8.64, 6.35], [8.98, 11.22, 0.66], [11.13, 6.95, 5.68], [13.27, 6.31, 0.52], [7.04, 8.93, 3.64], [7.75, 2.63, 4.07], [8.7, 4.49, 7.49], [9.27, 3.39, 12.17], [2.72, 7.62, 1.2], [12.74, 8.48, 3.21], [6.47, 12.53, 5.94], [9.34, 7.2, 1.11], [8.94, 0.88, 0.76], [4.03, 8.33, 6.54], [3.35, 3.17, 11.37], [8.76, 11.63, 9.36]], "Si": [[4.36, 13.12, 3.03], [8.37, 7.8, 9.87], [4.5, 11.77, 4.94], [7.13, 7.66, 1.69], [2.12, 3.98, 3.55], [12.0, 8.36, 10.34], [11.39, 2.78, 9.04], [13.33, 4.02, 0.54], [11.08, 12.15, 4.53], [6.05, 12.31, 11.93], [8.74, 9.95, 10.91], [5.84, 13.37, 8.03], [3.61, 3.96, 13.49], [3.52, 13.65, 8.2], [7.47, 10.62, 12.8], [13.74, 1.59, 11.43], [6.51, 11.89, 9.66]], "Te": [[2.95, 2.23, 7.37], [5.48, 5.06, 5.97], [11.9, 3.27, 4.32], [6.92, 1.84, 8.54], [12.48, 13.18, 6.36], [11.81, 10.0, 8.42], [6.11, 4.07, 0.2], [2.23, 6.05, 9.12], [0.26, 5.43, 4.19], [0.48, 11.8, 9.82]]}}, "density": {"method": "The volume that VASP's r²SCAN+rVV10 gave after the learned potential's quench.", "known_error": "It was about 4% under the measured density in 32 chalcogenide glasses and films.", "g_per_cm3": 4.58}, "thermal_conductivity": {"method": "Calculated by the harmonic theory of Allen and Feldman, in r²SCAN+rVV10 without spin, by our plane-wave PAW DFT code. That relaxed the cell's atoms again at its volume, to 0.003 eV/Å, and found its force constants by perturbation theory, at 300 eV and Γ. They were interpolated to 4×4×4 wavevectors. The long-ranged forces of the Born charges are left out in this cell, where the filled and empty levels at that k-point, which may be a defect's, lie within 0.5 eV, and the levels there are smeared by 0.05 eV. A mode's diffusivity sums its couplings to the others by the heat flux, and we gave that sum's delta function a Gaussian's standard deviation of 0.5 meV, which is four spacings of the lower half of the modes. The modes have Bose–Einstein statistics, and the structure is frozen at every temperature. Anharmonicity, the long free paths of sound waves, any electrons' heat and a film's interfaces are left out.", "known_error": "It usually reads low, and it failed its check on changes. For about 35 chalcogenide glasses and films at room temperature, it gave a median of about 0.75 of the measured value, and 0.6 to 1.15 for eight in ten. Most bulk selenides read about 0.7, as did Ge₂Sb₂Te₅, the best-measured film, while one laboratory's films and two Te-rich glasses mostly read high. It followed the changes among bulk Ge–Ga–Se glasses, but among like tellurides it did worse than assuming none. Other temperatures are unchecked, and many such glasses soften or crystallise below 600 K.", "at_300_k_w_per_m_k": 0.223, "along_x_y_and_z_at_300_k_w_per_m_k": [0.22, 0.238, 0.212], "by_temperature_w_per_m_k": {"100 K": 0.193, "150 K": 0.21, "200 K": 0.218, "250 K": 0.221, "300 K": 0.223, "400 K": 0.226, "500 K": 0.227, "600 K": 0.227}}, "run_times": ["r²SCAN+rVV10 relaxation, perturbation theory and Allen–Feldman sums in our DFT code (100 atoms): 768 s on 16 vCPUs (AMD EPYC)."]}